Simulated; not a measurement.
{"material": "amorphous SiO₂/largely crystalline HfO₂ with an oxide layer of 50% Sm and 50% Sr", "family": "dipole layers between amorphous silica and largely crystalline hafnia", "design": {"dopant": "Sm", "codopant": "Sr", "share": 50}, "added_cations_1e14_per_cm2": {"Sm": 3.63, "Sr": 3.63}, "method": "Learned potentials made this structure. NEP89 quenched the two films, and PET-MAD relaxed them, and then, with every mass set to 25 u, melted the middle of the stack at 5000 K, held it at 3200 K for 4.5 ps, cooled it to 1400 K in 9 ps and then to 100 K, and relaxed it. r²SCAN in our DFT code at 500 eV (PAW, Γ point, dipole correction) then relaxed it for up to 12 steps, towards 0.12 eV/Å. Atoms tagged 0 stayed where the potentials put them, and those tagged 2 moved as one body. The undoped stacks' and crystalline oxides' values were calculated beforehand in our DFT code, with the same PAW files. A threshold shift is the vacuum step of a blank, which is the same stack with a layer of HfO₂, less this stack's. The learned potential is poor for open 4f shells, so it melted Y in place of Sm, and only the DFT relaxation tells the two apart. There Sm is trivalent, with its 4f electrons held in the core, so their levels are left out of the gap.", "check_against_measurements": "This method missed its check: for six elements, differences between mean shifts were 0.32 V off, where 0.25 was allowed and predicting no change gives 0.44. That supports a large change's direction, and not its size. The other quantities are unchecked. No measured shift was compared for Sm. Measured with Sr alone, in other stacks: the most negative of five caps of unknown dose (Kirsch et al., Applied Physics Letters, 2008), whose shifts were 0.25 to 0.6 V in size (Sivasubramani et al., VLSI Symposium 2007).", "limits": "There is no silicon channel, gate metal or fixed charge, and the layer was put at the interface by hand. The potentials have no explicit long-range electrostatics. PET-MAD's energies favour large dipoles more than r²SCAN's do, so it probably exaggerates differences between layers. The slab's free faces can set its gap. The melt's height is fixed by an assumed volume for each oxide, which the added thickness mostly repeats.", "note": "This is one small glass. Its step scatters from glass to glass by 0.6 to 1.2 V, depending on the layer, so only the mean of many is a prediction. A state's shares are as our DFT code divides it among the atoms, and another division would give other shares.", "caution": "Some of these results are doubtful; see the notes after them.", "zero_of_the_shifts": "The blank only adds HfO₂ to HfO₂, which should shift nothing, yet its vacuum step lies 0.26 ± 0.05 V from that of the stack with no layer, for an unknown cause. So the zero of these shifts is unsure by about that much, and those from the blank were mostly more negative than the measured ones.", "threshold_shift_of_all_cells_V": {"mean": -0.923, "standard_error": 0.067, "cells": 128, "mean_from_the_stack_with_no_layer": -0.659}, "r2SCAN": {"vacuum_step_hafnia_less_silica_eV": -0.845, "slab_gap_eV": 4.156, "highest_filled_state_shares": {"O": 0.92, "Si": 0.0, "Hf": 0.02, "Sr": 0.01, "Sm": 0.05}, "lowest_empty_state_shares": {"O": 0.49, "Si": 0.02, "Hf": 0.43, "Sr": 0.03, "Sm": 0.03}, "threshold_shift_V": -0.445, "largest_force_left_eV_per_angstrom": 0.112, "dopants": {"Sm": {"effective_coordination_number": 5.06, "oxygen_bond_angstrom": 2.328, "share_of_its_oxygens_on_Si": 0.39, "share_of_its_oxygens_on_Hf": 0.61}, "Sr": {"effective_coordination_number": 5.5, "oxygen_bond_angstrom": 2.554, "share_of_its_oxygens_on_Si": 0.25, "share_of_its_oxygens_on_Hf": 0.75}}, "Si_O_Si_bridges": 44, "oxygens_on_one_Si": 8, "O_O_bonds": 0}, "structure_from_the_learned_potentials": {"cell_angstrom": [10.5, 10.5, 29.0], "elements": "O O O Si O Si Si Si Si O O O Si O O Si O O Si O Si O O Si O Si O Si O Si O O O O O Si O O Si O Si O O O O O O Si O O O O O O O Si O Si Si Si Si O Si O O O O O Si O O O O Hf O Hf Hf O O O O O O O O O Hf Hf O O O Hf O Hf O O O O Hf O Hf O O O Hf O Hf Hf O O O O Hf Hf Hf O Hf Hf O Hf O O O Hf Hf Hf O O O Hf O Hf O O O O O O O O Hf O O O O O Sr Sr Sm Sm Sr O O O O O O Sm O O Sr Sm", "tags": "101001111001011111000011000010001111110101010010000100011110101101010100221221221222211121211122222122112111212212211112111122121221112121111222111111111111111111", "positions_angstrom": [[3.024, 5.35, 9.892], [8.64, 5.703, 7.476], [2.076, 9.716, 8.998], [5.654, 4.928, 6.666], [6.681, 10.021, 8.776], [5.79, 0.854, 9.128], [0.253, 4.036, 11.868], [3.524, 6.448, 10.944], [1.659, 4.821, 9.196], [6.353, 4.644, 8.113], [8.553, 8.902, 7.358], [3.675, 2.83, 11.432], [1.719, 0.686, 8.457], [9.858, 1.532, 14.428], [8.334, 6.141, 11.854], [9.43, 9.675, 11.499], [4.275, 0.861, 9.623], [9.333, 6.967, 14.17], [2.967, 1.622, 5.888], [2.766, 3.223, 5.577], [8.082, 9.222, 8.855], [2.188, 3.916, 7.946], [7.33, 7.902, 9.613], [3.227, 1.434, 10.796], [8.873, 7.211, 5.329], [7.969, 4.474, 8.323], [9.904, 9.843, 5.317], [2.728, 4.519, 6.531], [0.966, 2.808, 12.717], [0.227, 0.651, 5.858], [0.451, 7.987, 6.698], [4.494, 1.259, 5.395], [6.591, 4.088, 11.895], [9.234, 9.719, 9.871], [8.306, 4.496, 9.846], [3.086, 8.512, 9.113], [1.825, 1.537, 9.846], [5.16, 6.638, 10.708], [8.563, 2.838, 5.935], [3.168, 0.335, 11.989], [8.208, 5.837, 5.905], [6.476, 1.014, 10.713], [2.876, 1.287, 7.482], [10.422, 0.381, 11.917], [8.455, 3.114, 7.549], [5.592, 3.574, 5.801], [0.349, 5.583, 12.474], [9.53, 8.482, 6.144], [0.432, 0.506, 7.474], [6.58, 5.996, 5.858], [1.726, 0.815, 5.196], [2.73, 7.837, 10.569], [4.114, 5.325, 6.792], [0.811, 6.047, 8.485], [7.326, 1.817, 5.52], [9.623, 6.717, 12.646], [5.811, 8.947, 11.65], [6.5, 10.497, 11.998], [5.823, 8.04, 10.212], [1.43, 6.865, 7.233], [0.367, 1.321, 13.195], [1.761, 5.754, 6.082], [7.991, 4.581, 11.435], [0.763, 4.109, 10.332], [8.563, 4.352, 5.249], [3.304, 6.153, 12.473], [5.712, 1.647, 7.633], [4.698, 8.639, 9.181], [5.797, 2.002, 6.062], [10.068, 8.211, 11.962], [2.737, 7.598, 7.863], [9.898, 2.016, 5.554], [8.246, 3.072, 21.991], [9.72, 10.071, 23.375], [1.996, 1.628, 16.036], [9.721, 3.071, 23.375], [1.882, 8.321, 22.272], [6.959, 8.599, 15.26], [0.515, 4.819, 23.743], [2.995, 6.571, 21.988], [6.778, 10.478, 17.976], [5.716, 6.573, 21.794], [8.574, 1.322, 23.804], [3.323, 4.821, 23.802], [8.244, 6.574, 21.992], [4.518, 1.641, 19.227], [5.823, 3.062, 19.69], [0.354, 0.325, 15.891], [0.515, 8.322, 23.746], [6.948, 4.819, 20.16], [5.715, 10.071, 21.794], [5.552, 10.187, 19.525], [1.695, 4.783, 20.176], [0.274, 6.814, 19.681], [0.469, 3.07, 21.787], [5.763, 1.321, 23.751], [2.997, 3.071, 21.987], [8.575, 8.323, 23.804], [4.469, 3.07, 23.378], [6.998, 6.221, 17.871], [7.132, 1.322, 22.279], [3.322, 1.322, 23.801], [4.766, 4.439, 18.762], [9.197, 3.64, 12.019], [7.134, 4.822, 22.278], [2.991, 5.164, 16.514], [5.841, 6.521, 19.486], [0.549, 9.995, 19.644], [0.466, 10.07, 21.788], [9.731, 1.076, 19.722], [0.467, 6.572, 21.789], [8.576, 4.824, 23.803], [5.617, 7.96, 13.91], [7.13, 8.323, 22.281], [1.884, 4.82, 22.272], [1.724, 1.295, 20.134], [2.89, 5.171, 18.464], [3.11, 1.137, 17.766], [9.803, 8.454, 19.051], [4.466, 10.071, 23.378], [1.641, 8.347, 20.21], [7.121, 3.048, 18.031], [9.741, 3.004, 18.04], [8.414, 4.745, 18.222], [1.883, 1.322, 22.272], [9.72, 6.572, 23.375], [4.557, 0.846, 16.266], [5.764, 4.821, 23.748], [1.454, 0.348, 13.955], [4.467, 6.57, 23.378], [5.718, 3.07, 21.794], [8.326, 1.368, 18.392], [9.658, 5.102, 19.676], [6.449, 8.366, 20.025], [3.322, 8.321, 23.8], [4.063, 6.867, 18.742], [0.514, 1.322, 23.743], [6.975, 1.321, 20.139], [1.356, 10.408, 17.802], [8.917, 0.499, 16.669], [0.613, 2.979, 19.627], [2.994, 10.072, 21.988], [8.243, 10.072, 21.991], [5.762, 8.321, 23.753], [4.443, 3.137, 14.418], [8.035, 9.975, 12.247], [2.75, 8.168, 17.008], [5.274, 4.635, 16.139], [3.641, 1.194, 14.217], [6.626, 0.165, 15.793], [0.877, 3.969, 16.075], [3.928, 9.82, 18.468], [5.569, 6.091, 14.209], [3.954, 8.688, 14.539], [5.9, 0.354, 13.46], [9.382, 5.53, 16.707], [1.319, 6.482, 18.086], [9.019, 7.612, 16.134], [2.096, 3.121, 18.243], [0.322, 8.869, 15.741], [2.094, 8.756, 12.848], [4.666, 4.316, 12.701]]}, "structure_after_r2SCAN": {"cell_angstrom": [10.5, 10.5, 29.0], "elements": "O O O Si O Si Si Si Si O O O Si O O Si O O Si O Si O O Si O Si O Si O Si O O O O O Si O O Si O Si O O O O O O Si O O O O O O O Si O Si Si Si Si O Si O O O O O Si O O O O Hf O Hf Hf O O O O O O O O O Hf Hf O O O Hf O Hf O O O O Hf O Hf O O O Hf O Hf Hf O O O O Hf Hf Hf O Hf Hf O Hf O O O Hf Hf Hf O O O Hf O Hf O O O O O O O O Hf O O O O O Sr Sr Sm Sm Sr O O O O O O Sm O O Sr Sm", "tags": "101001111001011111000011000010001111110101010010000100011110101101010100221221221222211121211122222122112111212212211112111122121221112121111222111111111111111111", "positions_angstrom": [[3.008, 5.296, 9.964], [8.64, 5.703, 7.476], [2.059, 9.716, 8.967], [5.654, 4.928, 6.666], [6.681, 10.021, 8.776], [5.829, 0.882, 9.099], [0.216, 4.143, 11.849], [3.448, 6.486, 10.963], [1.649, 4.818, 9.198], [6.353, 4.644, 8.113], [8.553, 8.902, 7.358], [3.635, 2.511, 11.744], [1.719, 0.686, 8.457], [9.817, 1.436, 14.306], [8.33, 6.255, 11.789], [9.517, 9.752, 11.398], [4.33, 0.908, 9.619], [9.352, 7.169, 14.068], [2.967, 1.622, 5.888], [2.766, 3.223, 5.577], [8.082, 9.222, 8.855], [2.188, 3.916, 7.946], [7.314, 7.888, 9.566], [3.233, 1.245, 10.815], [8.873, 7.211, 5.329], [7.969, 4.474, 8.323], [9.904, 9.843, 5.317], [2.728, 4.519, 6.531], [0.915, 2.949, 12.739], [0.227, 0.651, 5.858], [0.451, 7.987, 6.698], [4.494, 1.259, 5.395], [6.582, 4.15, 11.635], [9.269, 9.752, 9.786], [8.425, 4.563, 9.806], [3.061, 8.517, 9.115], [1.865, 1.52, 9.856], [5.087, 6.7, 10.726], [8.563, 2.838, 5.935], [3.222, -0.018, 11.799], [8.208, 5.837, 5.905], [6.596, 1.117, 10.606], [2.876, 1.287, 7.482], [10.41, 0.546, 11.744], [8.455, 3.114, 7.549], [5.592, 3.574, 5.801], [0.342, 5.703, 12.385], [9.53, 8.482, 6.144], [0.432, 0.506, 7.474], [6.58, 5.996, 5.858], [1.726, 0.815, 5.196], [2.64, 7.823, 10.53], [4.114, 5.325, 6.792], [0.811, 6.047, 8.485], [7.326, 1.817, 5.52], [9.632, 6.847, 12.564], [5.895, 9.02, 11.54], [6.616, 10.551, 11.838], [5.804, 8.055, 10.164], [1.43, 6.865, 7.233], [0.343, 1.411, 13.071], [1.761, 5.754, 6.082], [8.006, 4.698, 11.36], [0.731, 4.103, 10.312], [8.563, 4.352, 5.249], [3.195, 6.215, 12.492], [5.712, 1.647, 7.633], [4.67, 8.661, 9.158], [5.797, 2.002, 6.062], [10.147, 8.298, 11.845], [2.737, 7.598, 7.863], [9.898, 2.016, 5.554], [8.751, 3.204, 21.624], [10.225, 10.203, 23.009], [2.29, 1.739, 15.781], [10.227, 3.203, 23.009], [2.388, 8.453, 21.906], [7.123, 8.789, 15.113], [1.021, 4.951, 23.376], [3.501, 6.703, 21.621], [7.147, 10.657, 17.682], [6.222, 6.705, 21.427], [9.08, 1.454, 23.437], [3.829, 4.953, 23.435], [8.749, 6.706, 21.625], [4.962, 1.804, 18.93], [6.294, 3.187, 19.33], [0.716, 0.349, 15.673], [1.02, 8.454, 23.379], [7.485, 4.939, 19.779], [6.221, 10.203, 21.428], [5.971, 10.326, 19.224], [2.221, 4.939, 19.82], [0.794, 6.877, 19.317], [0.974, 3.202, 21.421], [6.269, 1.453, 23.384], [3.503, 3.203, 21.62], [9.08, 8.455, 23.438], [4.975, 3.202, 23.011], [7.559, 6.41, 17.546], [7.638, 1.454, 21.913], [3.828, 1.454, 23.434], [5.292, 4.619, 18.432], [9.159, 3.769, 12.046], [7.64, 4.954, 21.911], [3.519, 5.246, 16.159], [6.343, 6.664, 19.14], [0.968, 10.077, 19.295], [0.972, 10.202, 21.422], [10.178, 1.158, 19.441], [0.972, 6.704, 21.422], [9.081, 4.956, 23.436], [5.828, 8.159, 13.749], [7.636, 8.455, 21.914], [2.39, 4.952, 21.906], [2.196, 1.409, 19.732], [3.406, 5.299, 18.093], [3.492, 1.268, 17.528], [10.27, 8.48, 18.638], [4.972, 10.203, 23.012], [2.092, 8.45, 19.841], [7.566, 3.146, 17.637], [10.175, 3.064, 17.721], [8.897, 4.814, 17.931], [2.389, 1.454, 21.905], [10.225, 6.704, 23.008], [4.867, 0.926, 16.058], [6.269, 4.952, 23.381], [1.539, 0.511, 13.707], [4.972, 6.702, 23.011], [6.224, 3.202, 21.427], [8.775, 1.453, 18.122], [10.212, 5.118, 19.351], [6.945, 8.506, 19.663], [3.827, 8.453, 23.433], [4.581, 7.015, 18.379], [1.02, 1.454, 23.376], [7.46, 1.476, 19.803], [1.799, 10.443, 17.486], [9.394, 0.316, 16.593], [1.077, 3.132, 19.28], [3.5, 10.204, 21.621], [8.749, 10.204, 21.624], [6.268, 8.453, 23.386], [4.911, 3.183, 14.337], [8.113, 9.988, 12.15], [3.232, 8.352, 16.762], [5.842, 4.796, 15.854], [3.843, 1.24, 13.946], [7.033, 0.456, 15.463], [1.361, 4.153, 15.762], [4.304, 9.963, 18.295], [5.788, 6.277, 13.934], [4.142, 8.821, 14.38], [6.02, 0.431, 13.27], [9.874, 5.644, 16.47], [1.828, 6.57, 17.711], [9.28, 7.826, 16.156], [2.547, 3.286, 17.906], [0.805, 8.918, 15.395], [2.087, 8.645, 13.0], [4.696, 4.393, 12.609]]}, "notes_on_the_results": {"known_limit": "Where our DFT code holds a lanthanide's 4f shell in the core, it uses pslibrary's PAW files with an added f projector. That projector was set by agreement with VASP, so a repeat in VASP isn't wholly independent. "}, "run_times": ["melt and quench of 2 cells with the learned potential PET-MAD, 64 runs (162 atoms): 2,085 to 5,682 s each on 4 vCPUs (AMD EPYC, Intel Xeon).", "r²SCAN relaxation in our DFT code, 128 runs (162 atoms): 158 to 825 s each on 16 vCPUs (AMD EPYC, Intel Xeon).", "HSE06 single point in our DFT code, 4 runs (162 atoms): 717 to 1,024 s each on 16 vCPUs (Intel Xeon)."]}